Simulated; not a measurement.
{"formula": "Cu2O3", "space_group": "Fdd2", "property": "piezoelectric response", "method": {"name": "r²SCAN, from the Berry phases and stresses of strained cells, the Born charges and the vibrations at Γ, at 0 K", "program": "dft", "known_error": "In our tests of r²SCAN on three crystals like wurtzite, d₃₃ was 2 to 20% from the measured one, and a soft crystal's coefficients, or those whose electrons' and atoms' parts largely cancel, can be much further off."}, "notes": ["The coefficients are the independent ones of one domain, in Voigt's notation, with x along a and y in the plane of a and b. e is for a held strain, and d for a free crystal. Both change sign in the inverted crystal."], "caution": "The crystal's structure or ground state is in some doubt; see the notes after the results.", "values": {"largest_longitudinal_e_C_per_m2": 0.29, "largest_longitudinal_d_pC_per_N": 3.6, "largest_shear_d_pC_per_N": 5.3, "size_of_hydrostatic_d_pC_per_N": 0.5, "largest_longitudinal_g_mV_m_per_N": 33.2, "largest_thickness_coupling_k2_percent": 0.4, "largest_shear_thickness_coupling_k2_percent": 0.6, "largest_clamped_film_e31f_C_per_m2": 0.34, "largest_harvesting_figure_GPa": 1.0, "e_C_per_m2": {"e15": 0.18, "e24": 0.11, "e31": 0.37, "e32": 0.36, "e33": 0.06}, "d_pC_per_N": {"d15": 5.2, "d24": 1.2, "d31": 1.7, "d32": 2.4, "d33": -3.6}, "elastic_constants_GPa": {"C11": 270, "C12": 81.5, "C13": 80.2, "C22": 278, "C23": 126, "C33": 106, "C44": 92.0, "C55": 34.4, "C66": 93.5}}, "structure": {"cell": {"a": 9.577, "b": 11.875, "c": 3.446}, "sites": [["Cu", "16b", 0.1165, 0.2031, 0], ["O", "8a", 0, 0, 0.0763], ["O", "16b", 0.018, 0.3318, 0.1223]], "relaxed_in": "r²SCAN", "starting_structure": "a calculated one from the Alexandria database"}, "ground_state": {"method": "r²SCAN", "program": "dft", "energy_above_hull_meV_per_atom": 73, "magnetic_order": "none"}, "notes_on_the_results": {"notes": ["The longitudinal e is largest in size along (x, y, z) = (0.80, 0.00, 0.60), at +0.29 C/m². Of that, +0.07 comes from the electrons with the atoms held, and +0.22 from the atoms' shifts, to which the vibration at 644 cm⁻¹ (76% O and 24% Cu, by kinetic energy) gives +0.28.", "A plate's most nearly longitudinal thickness vibration has a coupling k² of up to 0.4%, with the plate's normal along (x, y, z) = (0.64, 0.00, 0.77). Along it, the static permittivity with the cell held is 14.6, and the stiffness against stretching is 154 GPa. A shear thickness vibration's k² is up to 0.6%, with the normal along a. Its motion is along (x, y, z) = (0.00, 0.00, 1.00), with an e of 0.18 C/m² in size and a stiffness at zero field of 34.4 GPa. The static permittivity along that normal is 18.0.", "In a film that its substrate holds in the plane, the transverse coefficient e₃₁,f, which is the charge on its faces for a stretch in the plane, is up to 0.34 C/m² in size, with the film's normal along (x, y, z) = (0.12, 0.39, 0.91). With that normal, e₃₁,f is +0.34 C/m² for a stretch along (x, y, z) = (0.86, −0.50, 0.10), against +0.21 for one across that. Of the +0.34, +0.19 comes from the electrons with the atoms held, and +0.15 from the atoms' shifts, to which the vibration at 588 cm⁻¹ (72% O and 28% Cu, by kinetic energy) gives +0.16. The harvesting figure e₃₁,f²/ε is up to 1.0 GPa, with the normal along (x, y, z) = (0.11, 0.35, 0.93), where the film's relative permittivity is 13.0.", "In size, the largest longitudinal d is 3.6 pC/N, along c. The largest voltage coefficient g of a plate with electrodes on its faces, which is d over the free crystal's permittivity, both along its normal, is 33.2 mV m/N, along c. The largest shear coefficient of any cut is 5.3 pC/N in size, with the field along (x, y, z) = (0.50, 0.00, 0.87), and the shear in a plane that contains the field. The hydrostatic coefficient, which is the polarisation that an equal pressure on all sides gives, is 0.5 pC/N in size. For a field along the polar axis, in whichever sense gives the larger result, the least of the three principal strain coefficients is −2.4 pC/N.", "The remaining notes are on the crystal's structure and ground state.", "In r²SCAN, a gap as narrow as this crystal's is often half the real one, or less."]}, "run_times": {"this_property": ["r²SCAN DFPT Γ-point phonons, permittivity and Born charges with their ground state (10 atoms, 384 k-points, further k-points of its own for the field's response): 94 s on 16 vCPUs (Intel Xeon).", "r²SCAN single point with Berry-phase polarisation, 7 runs (10 atoms, 13×13×13 k-mesh): 12 to 32 s each on 16 vCPUs (AMD EPYC), summing to 2.4 min.", "Together these used 64 vCPU-minutes."]}}